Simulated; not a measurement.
{"stack": "amorphous SiO₂ on rutile SnO₂(101)", "model": "The clean cell has 270 atoms and is 12.4 × 11.1 Å in the plane. It repeats 13 Å of rutile SnO₂ and 13 Å of amorphous SiO₂, with no vacuum. The periodic stack has 13 Å of rutile SnO₂(101), at its own lattice, and 13 Å of amorphous SiO₂, with two abrupt interfaces and no hydrogen. The glass was melted and quenched between the crystal's faces, with springs to keep the crystal whole, on the learned potential NEP89, and then annealed on the learned potential PET-MAD, while a restraint kept the layers from polarising along the normal. This one was chosen from 8 that r²SCAN relaxed, by their energies, gaps, built-in fields and odd coordinations. r²SCAN aged it by keeping whichever of 210 local disturbances lowered it, and relaxed its atoms and its period. In r²SCAN its highest filled orbital is a tail state, mostly on one O atom. It is one model of many possible local structures. In HSE06 the clean stack has filled states on O up to 0.5 eV over the crystal's valence edge, which can take a hole from a defect.", "method": "Plane-wave PAW DFT, with waves that fade out about a cutoff of 510 eV and end at 561, the one k-point (¼, ¼, ¼) and 0.01 eV of Gaussian smearing. The meta-GGA r²SCAN and the screened hybrid HSE06 each relaxed all the atoms, at a fixed lattice. A layer's band edges are calculated apart, in the same functional on a k-mesh, and lined up by the potential at its inner atoms. They are the bulk material's, and lack a thin layer's confinement, though a monolayer's are those of the lone sheet. A crystal's have r²SCAN's shift from spin–orbit coupling, which nothing else has, and a glass's lie in the tails of its bands. The edges of rutile SnO₂ are its own crystal's, with the stack's lattice, over the whole zone and with r²SCAN's shift from spin–orbit coupling. The edges of amorphous SiO₂ are the mean highest filled and lowest empty levels of 6 bulk cells of about 110 atoms, less any on an atom that lacks a bond. They lie in its bands' tails, lack spin–orbit coupling, and in HSE06 scatter by 0.03 and 0.02 eV. Learned potentials quenched those cells, which were picked from more for a low energy and a wide gap, and DFT relaxed them.", "known_errors": "Against 36 measured valence offsets at insulators, HSE06 was 0.73 eV off on average (36% of their size), mostly too low. That missed our marks, but beat predicting no change between like cases. Against 21 measured barriers for electrons, counted from either edge of the channel, HSE06 was 0.62 eV off on average (19% of their size). That missed our marks, but beat predicting no change between like cases. Laboratories differ by over 1 eV on several of these pairs, and many samples have an interlayer that these stacks lack. So small an interface with a glass has a dipole of its own: over the unstrained models of SiO₂ on Si(001), HSE06's barrier for holes runs from 3.4 to 4.1 eV, a range of 18%. G₀W₀'s edges aren't shown to be better than the hybrids'. It has no vertex terms or vibrations, its gap of Si is 1.41 eV, or 26% over the 1.12 measured at room temperature, and a start from r²SCAN made seven crystals' gaps 6 to 15% narrower.", "band_offsets": [{"at": "interface 1, rutile SnO₂(101) under amorphous SiO₂", "from": "rutile SnO₂", "into": "amorphous SiO₂", "barrier for holes, eV": {"HSE06": -0.14, "HISS": -0.22, "TASK": -0.11, "r²SCAN": -0.1}, "barrier for electrons, eV": {"HSE06": 4.75, "HISS": 4.72, "TASK": 5.91, "r²SCAN": 4.68}}, {"at": "interface 2, rutile SnO₂(101) over amorphous SiO₂", "from": "rutile SnO₂", "into": "amorphous SiO₂", "barrier for holes, eV": {"HSE06": 0.35, "HISS": 0.31, "TASK": 0.42, "r²SCAN": 0.4}, "barrier for electrons, eV": {"HSE06": 4.26, "HISS": 4.19, "TASK": 5.37, "r²SCAN": 4.18}}], "layers": [{"material": "rutile SnO₂", "heights_angstrom": [0.0, 13.0], "bulk_gap_eV": {"HSE06": 2.86, "HISS": 4.04, "TASK": 2.7, "r²SCAN": 1.78}, "the edges' shifts by G₀W₀ from HSE06, in the bulk crystal, eV": {"valence": -0.95, "conduction": 0.02}, "HSE06's slope of an electron's energy along z, eV/nm, by a fit that is drawn towards zero where the sites scatter": -0.14}, {"material": "amorphous SiO₂", "heights_angstrom": [13.0, 26.1], "bulk_gap_eV": {"HSE06": 7.47, "HISS": 8.54, "TASK": 8.5, "r²SCAN": 6.36}, "HSE06's slope of an electron's energy along z, eV/nm, by a fit that is drawn towards zero where the sites scatter": -0.23}], "this_cell's_own_gap_at_its_k_point_eV": {"HSE06": 3.16, "HISS": 4.18, "TASK": 2.89, "r²SCAN": 2.02}, "structure_in_HSE06": {"lattice_angstrom": [[12.42, 0.0, 0.0], [1.65, 10.991, 0.0], [0.0, 0.0, 26.076]], "symbols": ["Sn", "Sn", "Sn", "Sn", "Sn", "Sn", "Sn", "Sn", "Sn", "Sn", "Sn", "Sn", "Sn", "Sn", "Sn", "Sn", "Sn", "Sn", "Sn", "Sn", "Sn", "Sn", "Sn", "Sn", "Sn", "Sn", "Sn", "Sn", "Sn", "Sn", "Sn", "Sn", "Sn", "Sn", "Sn", "Sn", "Sn", "Sn", "Sn", "Sn", "Sn", "Sn", "Sn", "Sn", "Sn", "Sn", "Sn", "Sn", "Sn", "Sn", "O", "O", "O", "O", "O", "O", "O", "O", "O", "O", "O", "O", "O", "O", "O", "O", "O", "O", "O", "O", "O", "O", "O", "O", "O", "O", "O", "O", "O", "O", "O", "O", "O", "O", "O", "O", "O", "O", "O", "O", "O", "O", "O", "O", "O", "O", "O", "O", "O", "O", "O", "O", "O", "O", "O", "O", "O", "O", "O", "O", "O", "O", "O", "O", "O", "O", "O", "O", "O", "O", "O", "O", "O", "O", "O", "O", "O", "O", "O", "O", "O", "O", "O", "O", "O", "O", "O", "O", "O", "O", "O", "O", "O", "O", "O", "O", "O", "O", "O", "O", "Si", "Si", "Si", "Si", "Si", "Si", "Si", "Si", "Si", "Si", "Si", "Si", "Si", "Si", "Si", "Si", "Si", "Si", "Si", "Si", "Si", "Si", "Si", "Si", "Si", "Si", "Si", "Si", "Si", "Si", "Si", "Si", "Si", "Si", "Si", "Si", "Si", "Si", "Si", "Si", "O", "O", "O", "O", "O", "O", "O", "O", "O", "O", "O", "O", "O", "O", "O", "O", "O", "O", "O", "O", "O", "O", "O", "O", "O", "O", "O", "O", "O", "O", "O", "O", "O", "O", "O", "O", "O", "O", "O", "O", "O", "O", "O", "O", "O", "O", "O", "O", "O", "O", "O", "O", "O", "O", "O", "O", "O", "O", "O", "O", "O", "O", "O", "O", "O", "O", "O", "O", "O", "O", "O", "O", "O", "O", "O", "O", "O", "O", "O", "O"], "positions_angstrom": [[11.97, 10.37, 1.36], [0.31, 1.31, 0.77], [10.15, 6.89, 1.27], [8.51, 3.71, 1.33], [6.64, 8.2, 1.19], [6.74, 0.49, 1.28], [5.09, 5.03, 1.33], [3.24, 9.39, 1.27], [3.24, 1.75, 1.34], [1.16, 6.44, 1.09], [12.19, 5.29, 3.87], [10.32, 9.73, 3.93], [6.84, 3.15, 3.95], [5.06, 7.6, 3.93], [10.52, 2.09, 3.82], [8.58, 6.47, 3.96], [6.78, 10.84, 3.94], [3.22, 4.35, 3.87], [1.52, 8.68, 3.95], [1.63, 0.96, 4.02], [10.54, 4.68, 6.51], [8.71, 9.08, 6.59], [8.82, 1.39, 6.51], [6.95, 5.8, 6.58], [5.17, 10.21, 6.63], [5.19, 2.53, 6.55], [3.42, 6.92, 6.58], [12.27, 7.96, 6.54], [1.68, 3.64, 6.59], [12.35, 0.3, 6.59], [12.36, 10.62, 9.21], [12.47, 2.94, 9.2], [10.69, 7.32, 9.2], [7.13, 0.7, 9.17], [5.31, 5.2, 9.24], [3.51, 9.53, 9.28], [8.91, 4.0, 9.11], [7.09, 8.43, 9.26], [3.62, 1.86, 9.25], [1.79, 6.27, 9.24], [12.67, 5.44, 11.87], [10.72, 9.91, 11.87], [10.7, 2.3, 11.78], [9.04, 6.54, 11.73], [5.44, 0.03, 11.89], [3.74, 4.52, 11.94], [1.78, 8.95, 11.98], [7.15, 3.32, 11.68], [5.46, 7.84, 11.96], [1.99, 1.13, 11.9], [5.28, 6.66, 5.74], [9.93, 2.89, 5.68], [3.35, 2.79, 7.43], [5.8, 4.32, 7.41], [10.48, 0.54, 7.39], [13.43, 9.48, 5.78], [12.42, 4.47, 5.74], [8.09, 7.3, 5.77], [7.08, 2.24, 5.74], [10.58, 8.82, 5.75], [1.54, 7.16, 7.4], [2.81, 5.14, 5.73], [6.86, 9.36, 7.43], [8.66, 4.95, 7.34], [3.99, 8.71, 7.43], [0.54, 2.11, 7.4], [4.64, 0.71, 5.75], [11.15, 6.48, 7.4], [1.83, 0.08, 5.83], [9.32, 10.88, 7.36], [6.49, 6.65, 8.39], [11.81, 8.81, 8.39], [12.77, 7.15, 4.71], [12.13, 1.18, 4.74], [7.45, 4.96, 4.76], [4.96, 3.45, 4.72], [5.63, 9.38, 4.79], [8.47, 10.0, 4.75], [8.3, 2.2, 8.35], [5.45, 1.56, 8.34], [3.19, 7.81, 4.75], [10.3, 5.69, 4.75], [9.33, 0.56, 4.71], [3.64, 6.0, 8.39], [2.18, 2.81, 4.78], [10.77, 3.73, 8.31], [8.98, 8.17, 8.42], [1.83, 10.4, 8.44], [1.17, 4.47, 8.39], [2.99, 0.05, 8.43], [6.22, 1.38, 3.05], [12.2, 9.45, 3.14], [12.36, 6.55, 10.16], [7.74, 10.19, 10.07], [3.5, 0.76, 3.12], [5.21, 8.68, 10.06], [8.68, 2.74, 3.04], [11.4, 3.66, 3.08], [4.32, 3.63, 10.14], [1.74, 2.15, 10.11], [2.73, 10.13, 3.21], [2.33, 8.07, 10.12], [4.4, 5.84, 3.05], [9.7, 7.91, 3.07], [10.5, 10.87, 10.05], [7.07, 4.39, 9.98], [9.57, 5.78, 9.97], [1.59, 5.21, 2.95], [11.29, 1.42, 10.05], [6.92, 7.33, 3.1], [8.98, 5.52, 2.11], [6.5, 1.62, 10.88], [6.68, 4.12, 2.15], [10.9, 1.26, 1.88], [7.38, 7.44, 11.04], [11.87, 6.32, 2.07], [2.95, 10.38, 11.13], [12.57, 9.68, 11.05], [11.83, 3.83, 10.89], [4.84, 8.56, 2.13], [7.28, 10.0, 2.11], [10.14, 8.11, 11.1], [3.79, 0.79, 10.94], [1.32, 1.99, 2.33], [9.09, 3.15, 10.95], [10.13, 10.86, 2.18], [4.81, 6.07, 11.02], [2.02, 7.9, 2.07], [3.83, 3.52, 2.08], [2.07, 5.21, 10.94], [6.68, 8.16, 23.22], [7.19, 10.65, 23.67], [7.79, 2.56, 13.33], [3.25, 8.52, 25.57], [6.25, 9.47, 12.66], [5.05, 8.29, 18.51], [12.72, 7.41, 25.6], [2.18, 0.2, 0.6], [9.5, 6.56, 19.36], [5.26, 1.22, 13.47], [7.96, 5.25, 12.74], [5.75, 1.25, 21.67], [7.28, 2.3, 0.28], [12.59, 1.75, 12.64], [7.91, 0.78, 15.1], [5.7, 4.23, 12.79], [6.0, 6.48, 0.48], [2.28, 5.24, 0.04], [3.23, 2.77, 12.8], [12.49, 8.31, 23.12], [4.62, 2.11, 16.96], [12.44, 10.57, 20.02], [8.06, 10.91, 22.34], [3.8, 1.68, 13.96], [2.71, 6.91, 16.76], [6.21, 7.36, 19.07], [2.27, 2.89, 22.72], [9.54, 9.04, 25.73], [12.51, 5.17, 16.67], [3.27, 9.17, 24.09], [2.74, 6.95, 13.71], [10.56, 5.12, 14.34], [8.13, 1.04, 13.55], [3.6, 8.86, 18.88], [6.19, 9.45, 24.11], [1.47, 4.02, 25.41], [8.14, 4.48, 16.05], [8.83, 6.96, 17.96], [10.87, 7.32, 16.17], [12.48, 7.81, 21.58], [11.52, 0.06, 24.24], [0.38, 1.78, 20.92], [2.91, 7.38, 21.55], [11.94, 8.41, 24.61], [9.31, 0.86, 22.14], [9.77, 6.34, 20.92], [6.55, 5.37, 13.66], [7.55, 1.45, 16.54], [2.09, 1.04, 18.51], [5.17, 2.45, 22.58], [12.55, 3.0, 13.76], [10.17, 0.36, 17.15], [3.87, 4.58, 20.97], [12.29, 9.44, 14.67], [12.43, 2.27, 16.73], [7.41, 8.09, 21.78], [10.45, 3.58, 22.09], [4.7, 4.98, 18.12], [5.85, 2.58, 25.52], [10.78, 4.44, 25.18], [3.79, 4.54, 19.37], [6.38, 7.59, 20.65], [5.95, 5.78, 18.77], [12.19, 10.02, 25.11], [11.2, 6.93, 21.32], [8.6, 0.65, 17.48], [2.6, 8.16, 17.79], [1.07, 1.22, 17.29], [1.03, 4.18, 13.18], [9.49, 0.34, 20.62], [10.93, 1.79, 17.04], [10.81, 8.79, 0.74], [5.96, 6.83, 13.58], [1.26, 7.04, 12.87], [5.12, 3.79, 21.67], [4.0, 6.01, 17.1], [3.57, 1.51, 18.06], [12.57, 3.74, 17.38], [3.05, 8.0, 23.01], [11.79, 1.39, 25.12], [3.67, 2.21, 23.15], [9.63, 0.84, 12.78], [11.4, 6.18, 17.22], [12.08, 0.39, 20.54], [3.23, 8.45, 20.39], [1.89, 2.6, 26.05], [7.95, 0.23, 22.72], [10.32, 5.91, 25.62], [1.49, 1.95, 19.73], [9.39, 4.29, 15.06], [12.32, 4.23, 25.77], [5.06, 3.62, 17.35], [3.89, 2.18, 15.5], [2.73, 7.45, 15.23], [3.9, 6.11, 21.45], [12.51, 9.07, 20.58], [10.74, 5.74, 12.72], [6.28, 9.27, 25.68], [2.52, 3.86, 21.46], [1.22, 1.74, 22.31], [10.29, 8.44, 24.43], [13.63, 9.62, 13.78], [5.0, 1.4, 0.28], [3.69, 10.46, 18.85], [8.56, 7.93, 0.37], [0.41, 2.35, 15.17], [6.1, 2.48, 23.93], [12.12, 10.66, 15.73], [1.5, 5.87, 16.85], [8.46, 5.59, 17.17], [2.11, 10.28, 23.89], [12.39, 10.52, 18.41], [8.64, 7.06, 21.83], [10.14, 6.64, 14.9], [9.05, 10.54, 25.74], [7.52, 7.81, 18.27], [2.63, 0.59, 13.69], [9.28, 2.47, 22.23], [5.11, 3.97, 25.75], [7.85, 3.03, 16.67], [1.71, 3.91, 23.84], [3.4, 5.52, 13.6], [12.16, 8.16, 15.69], [9.05, 10.81, 12.67], [1.38, 6.91, 21.34], [3.52, 8.08, 12.77], [5.98, 1.22, 16.9], [10.97, 3.4, 13.51], [10.63, 0.4, 22.96], [6.85, 4.94, 15.17], [9.77, 3.42, 25.97], [10.83, 4.12, 23.59], [4.68, 9.87, 23.72], [9.8, 4.77, 21.25], [7.95, 9.59, 21.41], [11.69, 2.95, 21.22], [11.04, 9.24, 13.66], [13.88, 10.32, 0.85], [12.02, 4.94, 15.11], [9.73, 8.0, 17.08]]}, "run_times": ["r²SCAN relaxation (270 atoms): 78 s on 16 vCPUs (AMD EPYC).", "r²SCAN single point with a search for lower states in the DFT code (270 atoms): 179 s on 16 vCPUs (AMD EPYC).", "HSE06 relaxation (270 atoms): 419 s on 16 vCPUs (AMD EPYC).", "HSE06 single point with a search for lower states in the DFT code (270 atoms): 41 s on one H200.", "HISS single point with a search for lower states in the DFT code (270 atoms): 66 s on one H200.", "TASK single point with a search for lower states in the DFT code (270 atoms): 172 s on 16 vCPUs (AMD EPYC)."]}